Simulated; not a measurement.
{"formula": "LiBiS2", "space_group": "R-3m", "property": "spin–orbit splittings at the band edges", "method": {"name": "r²SCAN with spin–orbit coupling", "program": "our DFT code", "known_error": "In our tests on 11 semiconductors with no atom heavier than tellurium, r²SCAN's split-off energies were typically 5% under the measured ones (in Carrier and Wei, arXiv:cond-mat/0403409), while its gaps are usually too narrow, and its spin splittings have had only one test against measurement (Sakano et al., arXiv:1205.3005)."}, "notes": ["The bands, and so the gap, were made self-consistent with spin–orbit coupling, with no atom moved.", "The crystal has an inversion, which with time reversal keeps every level twofold, so no band's spins are split.", "Coordinates of k are in the reciprocal axes of the conventional cell.", "The remaining notes are on the crystal's structure and ground state.", "Without spin–orbit coupling, the gap in r²SCAN of a compound of Pb, Bi or Po can be far wider than the real one, as it is in PbTe and Bi₂Te₃.", "With spin–orbit coupling a gap in r²SCAN is usually too narrow, so it needn't be nearer the real one than the gap without."], "values": {"r²SCAN_gap_without_the_coupling_eV": 1.76, "r²SCAN_gap_with_the_coupling_eV": 1.04, "valence_top_at": "zone-boundary point k = (0, 0, 1.5)", "conduction_bottom_at": "zone-boundary point k = (0, 0, 1.5)", "valence_spin_splitting_meV": 0, "valence_spin_splitting_coefficient_α_eV_Å": 0, "conduction_spin_splitting_meV": 0, "conduction_spin_splitting_coefficient_α_eV_Å": 0}, "structure": {"cell": {"a": 3.964, "c": 18.991}, "sites": [["Li", "3a", 0, 0, 0], ["Bi", "3b", 0, 0, 0.5], ["S", "6c", 0, 0, 0.2539]], "relaxed_in": "r²SCAN", "starting_structure": "a calculated one from the Materials Project"}, "ground_state": {"method": "r²SCAN", "program": "our DFT code", "energy_above_hull_meV_per_atom": 0, "magnetic_order": "none"}, "notes_on_the_results": {"notes": ["Without the coupling, the conduction edge at the zone-boundary point k = (0, 0, 1.5) has three levels within 1.24 eV. With it, the second pair of levels there lies 1.79 eV higher than the first, and the third 2.66 eV higher. The closest fit to one threefold level has a split-off energy of 1.95 eV. That doesn't count as a value, since levels so far apart may be unrelated, and fit by chance.", "Without the coupling, the valence edge isn't a threefold level that lies clear of the other bands, so it gets no split-off energy.", "The remaining notes are on the crystal's structure and ground state.", "Only estimates put some other structures of this formula higher, so one may still be lower. They rest on stored DFT results in our DFT code's r²SCAN+rVV10 and VASP's r²SCAN+rVV10, shifted by a fit to the scale of our DFT code's r²SCAN. Only the shift depends on structures that a learned potential relaxed."]}, "run_times": {"this_property": ["Our DFT code, r²SCAN+SOC single point with band energies (4 atoms, 108 k-points, with a search for the band edges over many further k-points): 6 s on 16 vCPUs (Intel Xeon)."]}}